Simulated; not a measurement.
{"property": "binding of a point defect to a dislocation", "host": "GaP", "host_structure": "zinc-blende", "dislocation": "90° Shockley partial", "burgers_vector": "1/6⟨112⟩, 2.23 Å long", "line": "⟨110⟩", "glide_plane": "{111}", "core": "P core", "form": "glide set, with the double-period reconstruction", "defect": "Sb in place of P", "series": ["Substitutes for P, and its vacancy, at the 90° Shockley partial (P core; double period) in GaP, by defect", "Sb in place of P at the dislocations of GaP, by dislocation"], "definition": "The defect's energy in the perfect crystal less that at its best place found at the core, each over the same cell without it, so that a positive value means attraction. The defect is defined by the atoms added and removed, and may take any shape. The main value has the Fermi level at the middle of each method's own gap, and on each side the charge that HSE06 makes stable there, among those found. The cores' own bands keep their filling.", "cell": "A periodic cell of 576 atoms, 15.4 Å long along the line, has two straight dislocations of opposite sign, joined by a ribbon of intrinsic stacking fault. Each lies 19 Å from the nearest other, and the cell was strained to cancel its mean stress, except along the line. The two cores are chemically unlike, and can carry opposite charges, which shifts each one's electrostatic potential. One dislocation takes the defect.", "method": "Plane-wave PAW DFT in our DFT code, at 0 K, with no vibrations or spin–orbit coupling. Every run has a cutoff of 330 eV (the middle of its fade, and below the program's default for many elements) and Gaussian smearing of 0.01 eV. r²SCAN relaxed the structures, at its own lattice. The values in HSE06 and a dielectric-dependent r²SCAN hybrid (10.7% exact exchange, which is 1/ε∞ in r²SCAN) are single points on those. Each supercell's energy follows our DFT code's search for lower electronic states, magnetic ones included. The reference is a perfect supercell of 576 atoms with the same length along the line. Forces are under 0.02 eV/Å, at the k-point (¼, ¼, ¼). Charged cells have Kumagai and Oba's correction, with r²SCAN's static permittivity (a mean of 11.4), and the two cells are aligned by the potential at the atoms farthest from the cores. A charge counts only where our own test finds its carriers bound to the defect, and not spread through the cell or along a core. A carrier that only a hybrid's own relaxation would trap is missed.", "search": "At the core the learned potential PET-MAD made 64 relaxations, from unlike sites and from random leaps. At each charge of the main search another learned potential relaxed 44 starts. DFT relaxed 27 structures: the lowest of those and some sites picked for their strain or bonding, and at other charges its own lowest and some with a bond opened. The perfect crystal was searched likewise, with 3 in DFT.", "known_errors": "This kind of calculation missed its small check against measurements. In Si, r²SCAN binds neutral O 44% and neutral B 90% more strongly than measured, and neutral Au 53% more weakly, though measurements average over sites. A weaker check of sites, mostly against images of nitride alloys, passed with 9 of 10: in eight cases in GaN, AlN and diamond (four from one experiment) r²SCAN puts the solute on the observed side of the core, as its size alone would, and in GaN it picks the dislocation that gathers more Al, but not the one that gathers more Mg. Binding energies in other hosts, and the charge levels, are unchecked. In 15 repeats, a cell with 1.8 times the atoms changed r²SCAN's binding by 0.025 eV (3%) on average, and by up to 0.08 eV (20%) for a charged dopant in GaAs. In 5, a longer line changed it by 0.016 eV (1%) on average. In 29 random cases, two searches from different seeds, one twice as wide and neither with exchanges of atoms, gave main values within 0.05 eV in 25. For a vacancy and an interstitial in SiC they differed by 0.6 and 0.7 eV (19 and 66%). In 6 cases the energy at some charge differed by over 0.1 eV, so the other charges and the levels are less sure. On 67 bindings in 14 semiconductors, r²SCAN in VASP differed by 0.024 eV (2%) on average, and at most by 0.18 eV (43%), for Cu in InP. That leaves out five in which VASP ended in another spin state, and those in which it gave no value. In 58 tests of r²SCAN, PBEsol and RPBE on small cells, these settings gave forces within 0.5% of those at 600 eV with the default cores.", "doubts": ["Some of these results are doubtful; see the notes after them."], "charge": {"at_the_core": 0, "in_the_perfect_crystal": 0}, "binding_energy_eV": {"r²SCAN": 0.49, "HSE06": 0.49, "dielectric-dependent r²SCAN hybrid": 0.49}, "agreement": "All find attraction. They span 0.00 eV, or 0% of their mean size.", "by_charge": {"+2": {"r²SCAN at the core": "leaves holes in a band", "r²SCAN in the perfect crystal": "leaves holes in a band"}, "0": {"r²SCAN at the core": "1 P + 3 Ga at 2.53–2.65 Å, 0.0 μB", "r²SCAN in the perfect crystal": "4 Ga at 2.55–2.56 Å, 0.0 μB", "binding_eV": {"r²SCAN": 0.49, "HSE06": 0.49}}, "−1": {"r²SCAN at the core": "1 P + 3 Ga at 2.54–2.66 Å, 1.0 μB, but not stable while the clean core is neutral, so the core itself may hold these carriers", "r²SCAN in the perfect crystal": "not calculated"}, "−2": {"r²SCAN at the core": "3 Ga + 2 P at 2.58–3.07 Å, 0.0 μB, but not stable while the clean core is neutral, so the core itself may hold these carriers", "r²SCAN in the perfect crystal": "leaves electrons in a band"}, "−3": {"r²SCAN at the core": "4 Ga at 2.59–2.62 Å, 1.0 μB, but not stable while the clean core is neutral, so the core itself may hold these carriers", "r²SCAN in the perfect crystal": "not calculated"}}, "charge_levels": {"about": "Transitions between the charges that count, in eV above the perfect crystal's valence edge, so with no shallow, hydrogen-like ones. HSE06 has only the charges that r²SCAN makes stable, or nearly so, in or near its gap, at the core or in the crystal. The core's are given only within the window in which the clean core stays neutral, as judged by the clean array's bands and by opening a bond to trap two carriers. Here it's narrowed by a deeper trap, which separate runs found by relaxing a guest's charged form without the guest.", "r²SCAN": {"crystal's_gap": 1.85, "in_the_perfect_crystal": "none found", "window": [0.45, 0.92], "at_the_core": "none found", "binding_eV_with_the_Fermi_level_at_the_window's_ends": [0.49, 0.49]}, "HSE06": {"crystal's_gap": 2.23, "in_the_perfect_crystal": "none found", "window": [0.52, 1.25], "at_the_core": "none found", "binding_eV_with_the_Fermi_level_at_the_window's_ends": [0.49, 0.49]}}, "by_place": {"about": "r²SCAN's binding at each unlike place that it relaxed, with the charge 0 there and in the perfect crystal.", "columns": ["x from the core's middle (Å)", "y", "the clean site's volume (% over the crystal's)", "nearest atoms", "binding (eV)"], "rows": [[-0.5, -0.3, -0.3, "1 P + 3 Ga at 2.53–2.65 Å", 0.49], [0.7, -0.3, -1.4, "1 P + 3 Ga at 2.53–2.63 Å", 0.44], [0.2, 3.0, 6.7, "4 Ga at 2.58–2.63 Å", 0.43], [2.9, -0.3, 2.4, "1 P + 3 Ga at 2.53–2.66 Å", 0.4], [-8.8, 9.4, 0.2, "4 Ga at 2.55–2.56 Å", 0.01, "between the dislocations"], [-2.1, -3.5, -6.4, "4 Ga at 2.50–2.53 Å", -0.53]]}, "structures_in_r²SCAN": {"about": "Of the main states. Atoms are given in Å from the guest, with z along the line, and at the core y normal to {111}. The crystal's nearest neighbours are 2.36 Å apart. A Löwdin charge depends on its basis, and suits only a comparison of the two places.", "clean_core": {"period_ang": 7.71, "in_7.71_ang_of_line": {"rings_of_3_4_5_or_7_atoms": {"5": 4, "7": 8}, "atoms_without_their_four_usual_neighbours": {"P bonded to 3 Ga and 1 P": 4}}, "shortest_and_longest_bonds_ang": {"Ga–P": [2.29, 2.49], "P–P": [2.25, 2.25]}, "least_and_greatest_bond_angle_deg": [93, 133]}, "at_the_core": {"ang_from_the_core's_middle": 0.6, "side": "level with its middle", "clean_site's_Voronoi_volume_percent_over_the_crystal's": -0.3, "clean_site's_neighbours": {"Ga": 3, "P": 1}, "electron's_potential_energy_at_the_clean_site_over_the_far_atoms'_eV": -1.02, "nearest_atoms": "1 P + 3 Ga at 2.53–2.65 Å", "ang_off_its_site": 0.1, "host_atoms_that_moved_over_0.3_bonds": 0, "Lowdin_charge_e": 0.36, "moment_added_to_the_cell_muB": 0.0, "atoms": ["Sb 0.00 0.00 0.00", "P -2.34 -0.02 0.94", "Ga 1.44 1.12 1.79", "Ga 0.52 -2.51 -0.58", "Ga -0.13 1.04 -2.43", "P -2.28 0.14 -2.78", "Ga -3.41 0.97 -0.89", "P 3.50 0.14 1.10", "P 0.75 3.35 1.32", "P -1.65 -3.21 -0.78", "Ga -2.66 -2.34 1.13", "P 1.66 -3.16 1.32", "Ga 0.70 -2.31 3.28", "P 1.34 -0.02 3.89", "P 1.30 -0.02 -3.93", "Ga -0.56 4.06 -0.65"]}, "in_the_perfect_crystal": {"nearest_atoms": "4 Ga at 2.55–2.56 Å", "ang_off_its_site": 0.0, "host_atoms_that_moved_over_0.3_bonds": 0, "Lowdin_charge_e": 0.22, "moment_added_to_the_cell_muB": 0.0, "relaxation_volume_from_the_cell's_pressure_ang3": 14.6, "atoms": ["Sb 0.00 0.00 0.00", "Ga -1.21 0.85 2.08", "Ga -1.21 0.85 -2.08", "Ga 0.00 -2.56 0.00", "Ga 2.41 0.85 0.00", "P 0.00 0.00 3.90", "P 0.00 0.00 -3.90", "P 3.39 0.00 1.95", "P 1.13 -3.20 1.95", "P 3.39 0.00 -1.95", "P 1.13 -3.20 -1.95", "P 2.26 3.19 0.00", "P -2.26 -3.20 0.00", "P -1.13 3.20 1.96", "P -1.13 3.20 -1.96", "P -3.39 0.00 1.96", "P -3.39 0.00 -1.96"]}}, "notes_on_the_results": {"doubts": ["In r²SCAN the clean cell would itself take up charge at that Fermi level, so the neutral line isn't the true reference there."]}, "run_times": ["r²SCAN relaxation of the host alone in the dipole's cell, with a search for lower electronic states, in our DFT code (576 atoms): 44 s on one H200.", "a search of a defect's sites and shapes, with the learned potential PET-MAD, 2 runs (576 atoms): 164 to 304 s each on 16 vCPUs (AMD EPYC 9755, Intel Xeon).", "r²SCAN relaxation of the defect in the dipole's cell, with a search for lower electronic states, in our DFT code, 27 runs (576 atoms): 42 to 246 s each on one H100.", "relaxations with a learned potential, and not DFT, 8 runs (576 atoms): 4 to 16 s each on one shared H100.", "r²SCAN relaxation of the host after the guest has left, in the dipole's cell, with a search for lower electronic states, in our DFT code, 4 runs (576 atoms): 49 to 73 s each on one H100.", "HSE06 single point of the defect in the dipole's cell, with a search for lower electronic states, in our DFT code, 5 runs (576 atoms): 88 to 118 s each on one H100.", "HSE06 single point of the host alone in the dipole's cell, with a search for lower electronic states, in our DFT code (576 atoms): 79 s on one H200.", "r²SCAN relaxation of carriers that the clean core traps, in the dipole's cell, with a search for lower electronic states, in our DFT code, 2 runs (576 atoms): 50 to 233 s each on one H100.", "HSE06 single point of carriers that the clean core traps, in the dipole's cell, with a search for lower electronic states, in our DFT code (576 atoms): 93 s on one H100.", "dielectric-dependent r²SCAN hybrid single point of the defect in the dipole's cell, with a search for lower electronic states, in our DFT code (576 atoms): 117 s on one H100.", "dielectric-dependent r²SCAN hybrid single point of the host alone in the dipole's cell, with a search for lower electronic states, in our DFT code (576 atoms): 105 s on one H200.", "r²SCAN relaxation of the host alone in the perfect supercell, with a search for lower electronic states, in our DFT code (576 atoms): 35 s on one H200.", "r²SCAN relaxation of the defect in the perfect supercell, with a search for lower electronic states, in our DFT code, 3 runs (576 atoms): 42 to 52 s each on one H100.", "HSE06 single point of the defect in the perfect supercell, with a search for lower electronic states, in our DFT code (576 atoms): 90 s on one H100.", "HSE06 single point of the host alone in the perfect supercell, with a search for lower electronic states, in our DFT code (576 atoms): 79 s on one H200.", "dielectric-dependent r²SCAN hybrid single point of the defect in the perfect supercell, with a search for lower electronic states, in our DFT code (576 atoms): 122 s on one H100.", "dielectric-dependent r²SCAN hybrid single point of the host alone in the perfect supercell, with a search for lower electronic states, in our DFT code (576 atoms): 112 s on one H200."]}